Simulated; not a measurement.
{"formula": "Ba4InIr3O12", "space_group": "C2/m", "property": "surface energy and work function", "of": {"face": "(2 0 -1)", "termination": "half a plane of In, with Ba at 0.61 Å beneath it as cut"}, "method": {"name": "r²SCAN on a slab", "program": "dft", "known_error": "In our r²SCAN tests on four faces of Fe and Ni, work functions were 0.25 to 1.0 eV too low, and Fe's mean surface energy matched measurement; other magnets' are untested."}, "notes": ["The slab was started in the crystal's magnetic order, and no other was tried at the face.", "The surface stress is rough: in our test on one face of a metal, it went from 0.8 to 1.9 N/m with the mesh and the thickness.", "The moments are sizes, for each element's outermost atoms, however deep those lie. Each is within a sphere whose radius is about 0.4 of its atom's shortest bond, so a change in that bond at the face changes the value by that alone.", "The cut leaves half of one plane on each side, and a face that ends in a whole plane can have very different values.", "The cut breaks 24.7 Ba–O (2.80 to 3.35 Å) and 5.3 In–O (2.14 to 2.15 Å) bonds per nm², for the two new faces together.", "The slab is bare and stoichiometric. A learned potential (PET-OMat) chose its cut and starting positions, from which r²SCAN relaxed it. A reconstruction may have been missed, and no other thickness was tried.", "The values leave out spin–orbit coupling.", "The remaining notes are on the crystal's structure and ground state.", "The ground state's band edges weren't searched for again with spin–orbit coupling, so its gap with that may be too wide. The ground state's two gaps alone don't show whether spin–orbit coupling has inverted the bands.", "Without a U, r²SCAN can turn an insulating oxide or halide with moments into a metal.", "The magnetic orders were compared without spin–orbit coupling, which is strong on Ir, and can change which is lowest.", "r²SCAN can give a metal moments that are too large, or that the real one lacks, and can choose the wrong order."], "structure": {"cell": {"a": 10.159, "b": 5.792, "c": 10.41, "beta": 111.26}, "sites": [["Ba", "4i", 0.1295, 0, 0.3806], ["Ba", "4i", 0.2833, 0, 0.8658], ["In", "2a", 0, 0, 0], ["Ir", "2d", 0, 0.5, 0.5], ["Ir", "4i", 0.4223, 0, 0.2395], ["O", "4i", 0.2251, 0, 0.1041], ["O", "4i", 0.3765, 0, 0.6153], ["O", "8j", 0.0212, 0.2584, 0.8623], ["O", "8j", 0.1231, 0.2695, 0.6369]], "relaxed_in": "r²SCAN", "starting_structure": "a guess, made by putting other elements into another crystal's structure, and relaxing or resizing it with learned potentials", "slab": {"atoms": 120, "thickness_A": 15.1, "surface_cell": {"a": 5.79, "b": 19.58, "gamma": 90.0}}}, "values": {"surface_energy_J_per_m2": 0.84, "work_function_eV": 3.7, "tensile_surface_stress_averaged_over_directions_N_per_m": 0.1, "outer_atoms_move_out_from_slab_middle_A": {"In": 0.14}, "moment_within_spheres_of_topmost_atoms_μB": {"Ir": 0.74}, "their_moment_within_spheres_in_the_crystal_μB": {"Ir": 0.47}}, "ground_state": {"method": "r²SCAN", "program": "dft", "energy_above_hull_meV_per_atom": 0, "magnetic_order": "antiferromagnetic"}, "notes_on_the_results": {"notes": ["Another cut of this face gives 0.85 J/m², as the mean of its two sides.", "The remaining notes are on the crystal's structure and ground state.", "The ground state's Fermi level lies about 0.4 eV below a gap of about 0.3 eV, with 4 holes between them for every 40 atoms."]}, "run_times": {"this_property": ["The learned potential PET-OMat, first guess at the structure, which DFT may not use (40 atoms): 9 s on 4 vCPUs (AMD EPYC).", "The learned potential PET-OMat, screening and relaxations of candidate slabs, 5 runs: from 11 s (at most 96 atoms) to 11 min (at most 159 atoms, 8 faces) on 16 vCPUs, summing to 21 min.", "r²SCAN relaxation in a fixed cell, 6 runs (spin-polarised, cell with vacuum): from 2.9 min (40 atoms, 49 k-points, 6 steps) to 25 min (120 atoms, 14 k-points, 9 steps) on 16 vCPUs, summing to 78 min.", "r²SCAN single point, 10 runs (spin-polarised): from 2.8 min (40 atoms, 100 k-points, cell with vacuum) to 16 min (120 atoms, 30 k-points, cell with vacuum) on 16 vCPUs, summing to 88 min.", "Together these used 50 vCPU-hours.", "These runs were for 6 cuts of its faces together."]}}